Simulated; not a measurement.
{"title": "The residual resistivity of amorphous W30Si45C25", "composition, at.%": {"W": 30.0, "Si": 45.0, "C": 25.0}, "series": ["The residual resistivity of amorphous W–Si–C with W:Si about 2:3", "The residual resistivity of amorphous W–Si–C with about 25 at.% C"], "method": "The Kubo–Greenwood formula, summed by our own script on the levels and velocities of plane-wave PAW DFT in VASP 6.6.1, in r²SCAN, PBEsol and LDA, all on structures that PBEsol relaxed at 520 eV on 2×2×2 k-points. Each method has one self-consistent run on each cell, on 8 other inequivalent k-points, at 400 eV, with a Gaussian smearing of 0.1 eV and the PBE PAW datasets C, Si and W. The runs have no spin, and no moments were tried. A periodic cell conducts perfectly by itself, so each one's conductivity, as a mean over directions, was summed with an added scattering rate η of 0.1 to 0.5 eV (a Lorentzian's half width), and fitted to 1/(ρ + aη) + cη. The result is the cells' mean ρ, and the extrapolation is our own. The atoms are at rest, so it leaves out phonons, as well as grain boundaries, surfaces, spin–orbit coupling and localisation beyond the cell.", "structures found by": "Three glasses of 140 atoms in a cube were quenched on the learned potential PET-MAD-XS, which has no spin, with every mass set to 40 u. Each random packing was held at 4200 K for 4 ps, cooled to 1260 K at a fixed volume, in 20 ps, and then further at zero pressure. The learned potential PET-MAD relaxed its atoms, and PBEsol then relaxed those and its volume. That is a far faster quench than any real one, and a deposited film may be less dense, differently ordered, partly crystalline or of several phases.", "our tests": "We haven't tested the size of the glass's cell, or the speed of its quench.", "lab check": "This method missed its lab check on glasses. r²SCAN (or PBEsol, for one with moments) was off by a factor of 1.5 on average, where our limit for passing is 1.35, against the measured resistivities of 14 amorphous alloys of transition metals with Si, Al or N. It was too low for 12 of them, and sevenfold too low for the richest in Si. It also put two of Ti with Si in the wrong order, among three pairs that differ only in composition. All were of two elements, only one had N, and none had Cu, Ru, Rh, Ir, B, C, O or two transition metals.", "doubts": ["In our lab check, glasses with 65% of Si or more came out too low, by up to sevenfold."], "results": {"r²SCAN": {"the residual resistivity, in µΩ·cm": 298, "the same from each cell alone, µΩ·cm": [298, 257, 340], "the same from η of 0.2 to 0.6 eV, µΩ·cm": 293, "states at the Fermi level, per eV and atom": 0.31}, "PBEsol": {"the residual resistivity, in µΩ·cm": 275, "the same from each cell alone, µΩ·cm": [276, 242, 308], "the same from η of 0.2 to 0.6 eV, µΩ·cm": 270, "states at the Fermi level, per eV and atom": 0.34}, "LDA": {"the residual resistivity, in µΩ·cm": 275, "the same from each cell alone, µΩ·cm": [278, 241, 305], "the same from η of 0.2 to 0.6 eV, µΩ·cm": 270, "states at the Fermi level, per eV and atom": 0.35}}, "the methods' range, as % of their mean": 8, "each element's rough share of the states at the Fermi level within the atoms' spheres, in r²SCAN, %": {"W": 78, "Si": 14, "C": 9}, "the relaxed cells, in PBEsol": {"density, g/cm³": 9.01, "shortest and typical distance from an atom of the first element to the nearest of the second, Å": {"C–C": [1.36, 2.78], "C–W": [1.98, 2.1], "C–Si": [1.8, 1.92], "W–W": [2.62, 2.82], "W–Si": [2.37, 2.5], "Si–Si": [2.27, 2.45]}}, "the first cell": {"vectors, Å": [[12.239, 0.0, 0.0], [0.0, 12.239, 0.0], [0.0, 0.0, 12.239]], "atoms, Å": [["C", 3.82, 2.52, 7.12], ["C", 7.35, 11.59, 5.6], ["C", 11.65, 7.49, 1.21], ["C", 3.58, 11.47, 2.2], ["C", 5.39, 3.5, 4.66], ["C", 4.98, 6.58, 2.36], ["C", 6.33, 8.25, 7.61], ["C", 9.84, 8.14, 3.95], ["C", 4.87, 12.12, 7.56], ["C", 3.21, 10.88, 5.4], ["C", 9.42, 3.95, 8.15], ["C", 11.96, 0.66, 5.5], ["C", 3.57, 5.02, 7.93], ["C", 7.93, 2.41, 5.87], ["C", 1.14, 11.99, 0.72], ["C", 6.1, 6.5, 10.38], ["C", 2.63, 11.03, 9.28], ["C", 6.4, 6.98, 2.53], ["C", 2.6, 8.05, 0.56], ["C", 6.42, 4.89, 6.87], ["C", 1.26, 8.97, 4.15], ["C", 6.6, 6.55, 11.68], ["C", 4.09, 6.06, 5.28], ["C", 9.17, 1.27, 10.09], ["C", 10.43, 10.27, 5.86], ["C", 9.13, 6.23, 2.01], ["C", 10.73, 8.78, 8.56], ["C", 11.86, 10.05, 6.05], ["C", 5.3, 9.58, 3.77], ["C", 2.94, 9.67, 9.03], ["C", 7.13, 8.51, 6.54], ["C", 9.9, 1.5, 1.97], ["C", 8.75, 6.71, 8.23], ["C", 6.61, 1.02, 3.18], ["C", 5.02, 4.22, 11.87], ["Si", 5.58, 3.17, 6.55], ["Si", 10.73, 7.93, 10.27], ["Si", 2.1, 6.48, 11.96], ["Si", 2.38, 5.17, 5.51], ["Si", 3.83, 10.96, 10.86], ["Si", 1.43, 3.53, 0.13], ["Si", 10.19, 7.44, 7.16], ["Si", 10.11, 10.63, 8.92], ["Si", 11.98, 0.83, 1.51], ["Si", 4.17, 2.49, 3.6], ["Si", 0.13, 1.79, 11.19], ["Si", 3.68, 7.88, 2.13], ["Si", 1.31, 2.02, 3.25], ["Si", 0.42, 1.84, 8.62], ["Si", 2.31, 3.89, 2.32], ["Si", 10.99, 3.69, 0.07], ["Si", 1.81, 7.62, 7.33], ["Si", 4.86, 5.97, 6.97], ["Si", 8.07, 0.06, 9.18], ["Si", 1.79, 6.01, 3.21], ["Si", 6.24, 2.81, 0.34], ["Si", 1.67, 8.44, 9.69], ["Si", 8.49, 4.61, 1.09], ["Si", 4.65, 9.51, 5.55], ["Si", 6.35, 12.01, 12.02], ["Si", 0.13, 9.31, 7.7], ["Si", 9.6, 3.13, 5.29], ["Si", 8.6, 9.17, 10.91], ["Si", 4.15, 3.47, 8.8], ["Si", 8.07, 2.33, 11.16], ["Si", 10.44, 11.9, 4.77], ["Si", 8.99, 2.17, 7.6], ["Si", 0.41, 4.25, 9.37], ["Si", 6.53, 9.59, 11.91], ["Si", 6.09, 9.54, 9.47], ["Si", 11.06, 0.67, 7.19], ["Si", 0.34, 5.65, 7.24], ["Si", 0.02, 10.5, 1.68], ["Si", 8.88, 11.27, 0.02], ["Si", 4.49, 7.31, 10.02], ["Si", 3.48, 4.77, 11.09], ["Si", 6.37, 2.32, 9.2], ["Si", 4.0, 1.21, 10.88], ["Si", 11.41, 4.17, 2.95], ["Si", 9.13, 9.19, 2.48], ["Si", 9.01, 6.52, 5.11], ["Si", 7.81, 5.06, 8.16], ["Si", 0.54, 9.66, 11.37], ["Si", 11.14, 11.34, 10.92], ["Si", 2.52, 0.75, 1.49], ["Si", 6.85, 8.59, 3.41], ["Si", 0.08, 6.17, 10.77], ["Si", 7.48, 11.18, 2.43], ["Si", 11.11, 5.39, 5.31], ["Si", 9.19, 4.56, 10.93], ["Si", 4.4, 1.07, 6.04], ["Si", 4.19, 8.7, 11.96], ["Si", 3.16, 7.68, 5.29], ["Si", 3.45, 10.73, 7.3], ["Si", 7.67, 5.72, 3.08], ["Si", 1.38, 1.71, 5.68], ["Si", 9.09, 3.08, 2.8], ["Si", 0.62, 11.64, 8.49], ["W", 6.52, 3.19, 2.84], ["W", 8.65, 9.03, 5.39], ["W", 9.01, 11.47, 6.89], ["W", 8.18, 0.89, 4.42], ["W", 10.16, 6.45, 0.24], ["W", 5.21, 10.15, 1.7], ["W", 10.56, 9.22, 0.26], ["W", 6.32, 10.52, 7.1], ["W", 5.64, 12.17, 9.54], ["W", 8.36, 8.86, 8.33], ["W", 11.47, 9.5, 4.07], ["W", 7.88, 1.16, 1.37], ["W", 8.29, 6.69, 10.29], ["W", 10.49, 2.83, 9.79], ["W", 3.04, 9.85, 3.58], ["W", 11.12, 1.85, 3.73], ["W", 2.48, 10.29, 0.73], ["W", 10.17, 1.16, 12.09], ["W", 0.28, 5.45, 1.12], ["W", 6.69, 4.41, 10.58], ["W", 2.32, 6.07, 9.26], ["W", 3.81, 2.77, 0.64], ["W", 2.93, 0.76, 8.25], ["W", 1.26, 11.43, 6.02], ["W", 2.22, 2.78, 10.2], ["W", 10.55, 5.55, 9.0], ["W", 7.4, 4.32, 5.05], ["W", 4.24, 8.43, 7.81], ["W", 5.08, 0.75, 1.83], ["W", 7.79, 7.63, 0.78], ["W", 5.78, 11.57, 4.28], ["W", 10.03, 11.61, 2.31], ["W", 11.0, 6.68, 3.12], ["W", 0.7, 7.2, 5.13], ["W", 1.96, 3.55, 7.43], ["W", 4.26, 4.99, 3.55], ["W", 1.54, 12.0, 10.8], ["W", 11.26, 3.4, 7.09], ["W", 1.1, 8.15, 2.21], ["W", 6.8, 1.0, 7.03], ["W", 3.08, 0.35, 4.09], ["W", 6.06, 5.3, 1.1]]}, "notes_on_the_results": {"doubts": ["Up to 10 of a cell's light atoms ended within 1.6 Å of another, and so are bonded to each other."]}, "run_times": ["melting and quenching, on the learned potential PET-MAD-XS, 3 runs (140 atoms): 1,169 to 1,202 s each on 4 vCPUs (AMD EPYC).", "relaxations with the learned potential PET-MAD, and not DFT, 3 runs (140 atoms): 24 to 47 s each on 4 vCPUs (AMD EPYC).", "PBEsol relaxation, in VASP, 10 runs (140 atoms): 629 to 1,955 s each on 32 vCPUs (AMD EPYC, Intel Xeon).", "r²SCAN single point with optical matrix elements, in VASP, 3 runs (140 atoms): 478 to 776 s each on 32 vCPUs (AMD EPYC, Intel Xeon).", "PBEsol single point with optical matrix elements, in VASP, 3 runs (140 atoms): 439 to 529 s each on 32 vCPUs (AMD EPYC).", "LDA single point with optical matrix elements, in VASP, 3 runs (140 atoms): 343 to 536 s each on 32 vCPUs (AMD EPYC, Intel Xeon)."]}